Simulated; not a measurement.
{"formula": "K2Sn2O3", "space_group": "R-3m", "property": "surface energy and band edges", "of": {"face": "(0 1 -1 5)", "terminations": ["KO, with Sn at 0.73 Å beneath it as cut", "Sn, with KO2 at 0.52 Å beneath it as cut"]}, "method": {"name": "r²SCAN on a slab", "program": "dft"}, "notes": ["The cut breaks 11.8 K–O (2.94 to 3.01 Å) and 1.7 Sn–O (2.04 Å) bonds per nm², for the two new faces together.", "The slab's two sides differ, so its energy and stress are their means, and any pair of numbers is in the order of the terminations.", "The slab is bare and stoichiometric. A learned potential (PET-OMat) chose its cut.", "The values leave out spin–orbit coupling.", "The remaining notes are on the crystal's structure and ground state.", "The gap in r²SCAN is typically 20 to 30% too narrow, by our tests.", "With spin–orbit coupling a gap in r²SCAN is usually too narrow, so it needn't be nearer the real one than the gap without."], "caution": "Some of these results are doubtful; see the notes after them.", "values": {"mean_surface_energy_J_per_m2": null, "ionisation_energy_eV": null, "electron_affinity_eV": null}, "structure": {"cell": {"a": 6.014, "c": 14.265}, "sites": [["K", "3a", 0, 0, 0], ["K", "3b", 0, 0, 0.5], ["Sn", "6c", 0, 0, 0.2416], ["O", "9d", 0.5, 0, 0.5]], "relaxed_in": "r²SCAN", "starting_structure": "a measured one from the Crystallography Open Database", "slab": {"atoms": 49, "thickness_A": 17.5, "surface_cell": {"a": 6.01, "b": 10.34, "gamma": 73.1}}}, "ground_state": {"method": "r²SCAN", "program": "dft", "energy_above_hull_meV_per_atom": 5, "magnetic_order": "none"}, "notes_on_the_results": {"notes": ["As cut, the slab has an electric field inside, from a polar cut or from charge that passes between its sides, and it wasn't relaxed. Another termination of this face needn't have one. Such a field tilts a slab's levels, and makes its energy depend on its thickness. So its figures are unreliable, and none is given as a value.", "The remaining notes are on the crystal's structure and ground state.", "The crystal lies 5 meV per atom above another structure of this formula, one from the Materials Project in space group I2_13."], "on_the_method": {"known_error": "None applies, since it gives no value."}}, "run_times": {"this_property": ["The learned potential PET-OMat, first guess at the structure, which DFT may not use (7 atoms): 12 s on 4 vCPUs (Intel Xeon).", "The learned potential PET-OMat, screening and relaxations of candidate slabs, 3 runs (at most 128 atoms): from 2.2 min (1 face) to 5.8 min (12 faces) on 16 vCPUs, summing to 11 min.", "r²SCAN relaxation in a fixed cell, 8 runs (cell with vacuum): from 20 s (42 atoms, 6 k-points, 5 steps) to 4.5 min (98 atoms, 8 k-points, 8 steps) on 16 vCPUs (Intel Xeon), summing to 13 min.", "r²SCAN single point, 15 runs: from 18 s (70 atoms, 3 k-points, cell with vacuum) to 3.7 min (49 atoms, 81 k-points, cell with vacuum) on 16 vCPUs (Intel Xeon), summing to 15 min.", "r²SCAN single point, 7 runs: from 9 s (7 atoms, 80 k-points) to 54 s (28 atoms, 9 k-points, cell with vacuum) on 4 vCPUs (Intel Xeon), summing to 3.3 min.", "r²SCAN single point with band energies, 4 runs (cell with vacuum): from 47 s (42 atoms, 25 k-points, bands at 22 k-points) to 6.0 min (84 atoms, 15 k-points, bands at 18 k-points) on 16 vCPUs (Intel Xeon), summing to 12 min.", "r²SCAN single point with band energies, 2 runs (7 atoms, bands at 1 k-point): 6 s (98 k-points) and 6 s (4×4×4 k-mesh) on 4 vCPUs (Intel Xeon).", "HSE06 single point with band energies (7 atoms, 98 k-points, bands at 1 k-point): 12 s on 16 vCPUs (AMD EPYC).", "HSE06 single point, 4 runs (cell with vacuum): from 65 s (42 atoms, 4 k-points) to 5.2 min (56 atoms, 6 k-points) on 16 vCPUs (Intel Xeon), summing to 11 min.", "Together these used 17 vCPU-hours.", "These runs were for 5 cuts of its faces together."]}}